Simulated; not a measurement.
{"formula": "C9H10N4O2S", "space_group": "P-1", "property": "Bader charges", "method": {"name": "r²SCAN+rVV10, with Bader's analysis of the density", "program": "our DFT code", "known_error": "In our tests on over 100 crystals, our DFT code's and VASP's mean charges of an element differed by 0.01 e in the median, and by about 0.3 e at most, in perchlorates, where our DFT code's match a calculation with all the electrons."}, "notes": ["Sites are numbered by element in the order of the structure's list, and are given only where an element's atoms differ by 0.05 e or more.", "A Bader charge is not an oxidation state: in a salt it's usually smaller, and in an alloy it also counts how the atoms share the space.", "Our own script averages the atoms' charges, and gives any maximum of the density on a bond between two like atoms of a non-metal or metalloid to those atoms.", "The remaining notes are on the crystal's structure and ground state.", "In a crystal of molecules, the gap in r²SCAN+rVV10 was typically 35 to 45% narrower than by G₀W₀ in our tests."], "values": {"mean_charges_e": {"C": 0.64, "H": 0.17, "O": -1.22, "N": -1.31, "S": 0.18}, "charges_of_unlike_sites_e": {"C1": 1.38, "C2": -0.01, "C3": 1.06, "C4": 1.11, "C5": -0.14, "C6": 0.08, "C7": 0.99, "C8": 0.29, "C9": 0.99, "H1": 0.08, "H2": 0.13, "H3": 0.09, "H4": 0.14, "H5": 0.09, "H6": 0.46, "H7": 0.06, "H8": 0.54, "H9": 0.12, "H10": 0.06, "N1": -1.31, "N2": -1.28, "N3": -1.3, "N4": -1.34}, "mean_basin_volumes_Å3": {"C": 7.9, "H": 5.2, "O": 16.3, "N": 15.9, "S": 24.4}}, "structure": {"cell": {"a": 6.394, "b": 8.754, "c": 9.392, "alpha": 72.75, "beta": 78.12, "gamma": 82.7}, "sites": [["C", "2i", 0.0658, 0.156, 0.1773], ["C", "2i", 0.0989, 0.9149, 0.8601], ["C", "2i", 0.1291, 0.8985, 0.3545], ["C", "2i", 0.1331, 0.0792, 0.785], ["C", "2i", 0.1454, 0.6054, 0.566], ["C", "2i", 0.1985, 0.6445, 0.0418], ["C", "2i", 0.2279, 0.8232, 0.9698], ["C", "2i", 0.3467, 0.1185, 0.3315], ["C", "2i", 0.3434, 0.5768, 0.148], ["H", "2i", -0.0269, 0.6262, 0.5973], ["H", "2i", 0.0333, 0.6242, 0.0987], ["H", "2i", 0.1862, 0.5399, 0.481], ["H", "2i", 0.2267, 0.5794, 0.9559], ["H", "2i", 0.2156, 0.5422, 0.6655], ["H", "2i", 0.3069, 0.2689, 0.749], ["H", "2i", 0.2887, 0.1393, 0.4425], ["H", "2i", 0.3728, 0.0987, 0.8916], ["H", "2i", 0.3833, 0.2319, 0.2481], ["H", "2i", 0.4897, 0.0365, 0.3356], ["O", "2i", 0.1123, 0.296, 0.1257], ["O", "2i", 0.3642, 0.8832, 0.0085], ["N", "2i", 0.0198, 0.1688, 0.6776], ["N", "2i", 0.1823, 0.0515, 0.2857], ["N", "2i", 0.2802, 0.1559, 0.813], ["N", "2i", 0.4598, 0.5235, 0.2321], ["S", "2i", 0.2706, 0.7918, 0.498]], "relaxed_in": "r²SCAN+rVV10", "starting_structure": "a measured one from the Crystallography Open Database"}, "ground_state": {"method": "r²SCAN+rVV10", "program": "our DFT code", "energy_above_hull_meV_per_atom": 201, "magnetic_order": "none"}, "notes_on_the_results": {"notes": ["The remaining notes are on the crystal's structure and ground state.", "Its volume ends 6% smaller than in the measured structure from which it began. The calculation leaves out thermal and zero-point expansion."]}, "run_times": {"this_property": ["Our DFT code, r²SCAN+rVV10 single point with Bader charges (52 atoms, 90 k-points): 17 s on 16 vCPUs (AMD EPYC)."]}}